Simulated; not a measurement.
{"formula": "Cu2InAlSeS3", "space_group": "P1", "property": "band gap", "method": {"name": "HSE06, without phonons or spin–orbit coupling, but for the values that name the coupling", "program": "dft", "known_error": "In our tests on 80 compounds of Cu or Ag, HSE06 missed the measured gap by 0.35 eV on average, and was usually too narrow."}, "structure": {"cell": {"a": 5.475, "b": 5.48, "c": 6.693, "alpha": 113.85, "beta": 114.16, "gamma": 90.2}, "sites": [["Cu", "1a", 0, 0, 0], ["Cu", "1a", 0.2051, 0.7333, 0.4713], ["In", "1a", 0.7318, 0.26, 0.4843], ["Al", "1a", 0.4743, 0.516, 0.9921], ["Se", "1a", 0.5915, 0.1205, 0.7517], ["S", "1a", 0.1282, 0.6495, 0.753], ["S", "1a", 0.337, 0.392, 0.2228], ["S", "1a", 0.8527, 0.857, 0.2225]], "relaxed_in": "r²SCAN", "starting_structure": "a calculated one from the Open Quantum Materials Database"}, "values": {"band_gap_eV": 1.88, "gap_type": "direct", "valence_top_at": "Γ", "conduction_bottom_at": "Γ", "least_direct_gap_eV": 1.88, "band_gap_with_spin_orbit_eV": 1.87}, "ground_state": {"method": "r²SCAN", "program": "dft", "energy_above_hull_meV_per_atom": 25, "band_gap_eV": 1.03, "magnetic_order": "none"}, "notes_on_the_results": {"notes": ["The gap with spin–orbit coupling is HSE06's, less the 0.01 eV that the coupling takes from the gap in r²SCAN on this structure."]}, "run_times": {"this_property": ["HSE06 single point with band energies (8 atoms, 100 k-points, bands at 1 k-point): 1.8 min on 16 vCPUs (AMD EPYC).", "r²SCAN+SOC single point with band energies (8 atoms, 72 k-points, with a search for the band edges): 87 s on 16 vCPUs (AMD EPYC).", "Together these used 52 vCPU-minutes.", "Of these, the runs added for a study of the band edges with spin–orbit coupling used 23 vCPU-minutes."]}}